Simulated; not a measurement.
{"formula": "GaAlAs2", "space_group": "I-42d", "property": "point defect", "of": {"defect": "As on Ga's site"}, "method": {"name": "r²SCAN supercell at one k-point, searched from several starting structures in PBEsol, corrected for its size, and set against HSE06's band edges", "program": "VASP 6.6.1, with our DFT code for the band edges and the permittivity, and pydefect 0.10.1 for the correction"}, "notes": ["Charges from +2 to 0 were calculated, in a supercell of 48 atoms whose images lie 10.6 Å apart. There, at one mean-value k-point, away from Γ, VASP relaxed nine defect structures with PBEsol, and then, with r²SCAN, the best at each charge that the defect held. A relaxation stops, often at its first step in the second functional, once it is predicted to gain under 4 meV more in the first or 8 meV in the second, and that gain is counted. One that runs out of steps may have up to 50 meV left. The size correction (after Kumagai and Oba) uses a static permittivity of 11.7.", "Only the nearest neighbours are listed, so longer bonds may be left out.", "The remaining notes are on the crystal's structure and ground state.", "The gap in r²SCAN is typically 20 to 30% too narrow, by our tests."], "caution": "Some of these results are doubtful; see the notes after them.", "structure": {"cell": {"a": 5.672, "c": 11.349}, "sites": [["Ga", "4a", 0, 0, 0], ["Al", "4b", 0, 0, 0.5], ["As", "8d", 0.2501, 0.25, 0.125]], "relaxed_in": "r²SCAN", "starting_structure": "a calculated one from the Alexandria database"}, "values": {"host_band_gap_eV": 2.08, "stable_charges": [2, 1, 0], "further_charges_may_be_stable": true, "transition_levels": [{"charges": "+2/+1", "above_valence_band_eV": 0.41, "below_conduction_band_eV": 1.67}, {"charges": "+1/0", "above_valence_band_eV": 0.87, "below_conduction_band_eV": 1.2}], "formation_energy_with_fermi_level_at_valence_band_top_eV": {"+2": 0.17, "+1": 0.58, "0": 1.45}, "formation_energy_with_fermi_level_in_mid_gap_eV": 1.45, "growth_for_these_energies": {"favours_the_defect": "most", "chemical_potentials_from_elements_at_0_K_eV": {"As": 0.0, "Ga": -0.91}, "in_equilibrium_with": ["elemental As", "solid GaAs from the Materials Project"]}, "opposite_growth": {"chemical_potentials_from_elements_at_0_K_eV": {"As": -0.91, "Ga": 0.0}, "in_equilibrium_with": ["elemental Ga", "solid GaAs from the Materials Project"], "adds_to_formation_energy_eV": 1.81}, "unpaired_electrons": {"+2": 0, "+1": 1, "0": 0}, "capture_of_a_carrier": {"charge_before": 1, "captures": "electron", "zero_phonon_line_eV": 1.2, "relaxation_energy_eV": 0.17, "mean_phonon_energy_meV": 30, "huang_rhys_factor": 5.7, "classical_barrier_to_nonradiative_capture_eV": 1.54, "emission_peak_if_radiative_eV": 1.03, "emission_width_at_300_K_eV": 0.23}}, "ground_state": {"method": "r²SCAN", "program": "our DFT code", "energy_above_hull_meV_per_atom": 4, "magnetic_order": "none"}, "notes_on_the_results": {"notes": ["Aligned by the mean electrostatic potential, HSE06's valence-band top lies 0.20 eV below r²SCAN's, and its conduction-band bottom 0.09 eV above r²SCAN's, whose gap is 1.79 eV with the supercell's settings. Unless it is said below, a deep level stays put while those edges move, so its depth changes by that edge's shift.", "At a charge of +2, it has 4 As at 2.48 Å, where Ga had 4 As at 2.46 Å. At a charge of +1, with one unpaired electron and 81% of the atoms' spin on five As, it has 4 As at 2.54 Å, where Ga had 4 As at 2.46 Å. At a charge of 0, it has 4 As at 2.59 Å, where Ga had 4 As at 2.46 Å.", "These energies put the crystal 4 meV per atom above its competing phases of other formulas, which is within the functional's error, so it is taken as level with them, which narrows the chemical potentials' range or fixes them.", "At a charge of +1 the defect can capture an electron from the conduction-band bottom, which frees 1.20 eV. The atoms then move, by 1.4 amu^½ Å in mass-weighted distance, and give 0.17 eV to phonons, so the emission peaks at 1.03 eV. Of that relaxation, 0.03 eV is the correction for the cell's size, mostly for the ions' polarisation beyond it. The motion and its forces are only those within the cell. By the forces that set off that motion, the phonons' mean energy is 30 meV, and so the Huang–Rhys factor is 5.7. That makes the band 0.17 eV wide at half its height in the cold, and 0.23 eV at 300 K. The two states' parabolas cross 1.5 eV up, which is the classical barrier to capture without light. Any error in HSE06's gap passes into these energies. Stiff modes rule the phonons' mean energy, so the Huang–Rhys factor is a lower bound. In our tests in GaN, this method's emission peaks were 0.15 to 0.9 eV too low.", "No run was made at a negative charge, since the search stops where PBEsol shows no level of the defect's own for more electrons, so such a state isn't ruled out.", "Another form of this crystal is 1 meV per atom lower, so this one may be unstable to a distortion that this supercell can't hold."], "on_the_method": {"known_error": "This sort of defect wasn't checked systematically, but donors' levels deeper than 0.1 eV were 0.4 eV from measured ones on average, and anion vacancies' 0.6 eV; formation energies were 0.5 eV off for Schottky and Frenkel pairs, nearly all in halides, and a like calculation of neutral oxygen vacancies was 0.8 eV off."}}, "run_times": {"this_property": ["Our DFT code, r²SCAN single point (8 atoms, 75 k-points): 6 s on 4 vCPUs (AMD EPYC).", "Our DFT code, HSE06 single point with band energies (8 atoms, 75 k-points, bands at 3 k-points): 44 s on 16 vCPUs (AMD EPYC).", "Our DFT code, r²SCAN single point with band energies (8 atoms, 5×5×5 k-mesh, bands at 4 k-points): 7 s on 4 vCPUs (AMD EPYC).", "Our DFT code, r²SCAN DFPT Γ-point phonons, permittivity and Born charges with their ground state (8 atoms, 75 k-points, 7×7×7 k-mesh for the density and further k-points of its own for the field's response): 45 s on 16 vCPUs (AMD EPYC).", "pydefect, finite-size charge corrections, 8 runs: 2 to 3 s each on 4 vCPUs (AMD EPYC), summing to 17 s.", "Its runs, timed or not, include those on the perfect crystal, and any on an element, but not those behind its hull of competing phases."]}}